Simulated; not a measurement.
{"formula": "BaLa8Ir5", "space_group": "C2/m", "property": "magnetic ground state among collinear orders", "method": {"name": "r²SCAN", "program": "dft", "known_error": "On metals with no moment on V to Ni or in an f shell in our tests, it told rightly whether a magnet has a net moment or is an antiferromagnet in 4 of 7, gave moments to 7 of 18 that have no magnetic order, and made weak magnets' moments several times too large. Its competing phases and elements may have used any of our builds. Put on one zero, their energies agreed within 0.13 meV per atom in nine of ten, but about one magnetic run in fifty ended in another state."}, "notes": ["The moments are spins alone, and a site's is that within a sphere whose radius is about 0.4 of its atom's shortest bond.", "The values with spin–orbit coupling rest on a further run, with no atom moved and the spins started along c. All the others leave it out.", "The polarisation is averaged over about 0.1 eV."], "caution": "Some of these results are doubtful; see the notes after them.", "values": {"magnetic_order": "ferromagnetic", "kind_of_order_is_decided_in_this_method": false, "net_moment_μB_per_formula_unit": 0.36, "magnetisation_T": 0.009, "site_moments_μB": {"Ba": 0.09}, "spin_polarisation_at_fermi_level_percent": 0, "with_spin_orbit": {"net_spin_moment_μB_per_formula_unit": 0.38}, "without_it_on_the_same_k_points": {"net_spin_moment_μB_per_formula_unit": 0.38}, "list_of_orders": [{"order": "parallel spins", "energy_meV_per_magnetic_atom": 0}, {"order": "no moments", "energy_meV_per_magnetic_atom": 16.4}]}, "structure": {"cell": {"a": 21.971, "b": 4.292, "c": 10.385, "beta": 103.65}, "sites": [["Ba", "2a", 0, 0, 0], ["La", "4i", 0.0727, 0, 0.6524], ["La", "4i", 0.2573, 0, 0.3378], ["La", "4i", 0.3206, 0, 0.0132], ["La", "4i", 0.4024, 0, 0.6397], ["Ir", "2d", 0, 0.5, 0.5], ["Ir", "4i", 0.1667, 0, 0.5074], ["Ir", "4i", 0.2024, 0, 0.8206]], "relaxed_in": "r²SCAN", "starting_structure": "a calculated one from the Alexandria database"}, "ground_state": {"method": "r²SCAN", "program": "dft", "energy_above_hull_meV_per_atom": 16}, "notes_on_the_results": {"notes": ["By their coarse meshes of k-points, the list's energies can be several meV off.", "The magnetic order is undecided, since no order with opposed spins was tried. The values are for parallel spins. DFT often gives a metal weak moments that the real one lacks, so this one's may not be real.", "This is the lowest state found from two collinear starts. The list's distances and energies, per Ba, are from rougher runs with fewer k-points, on the structure relaxed from parallel spins. With the full k-points, and relaxed only where that promised a gain, the best other state lies 14.5 meV per Ba higher. Most of the moment lies outside the spheres of the atoms that count as magnetic, so these energies aren't couplings between those atoms' spins."]}}